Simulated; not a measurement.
{"formula": "Gd3Sb5O12", "space_group": "I-43m", "property": "phonon spectrum", "method": {"name": "harmonic phonons by finite displacements in r²SCAN", "program": "The DFT code for the forces and phonopy 4.13 for the interpolation, with our own scripts for the force constants and sums", "known_error": "In our tests of r²SCAN on magnetic insulators, mostly with a U, the highest optical frequency at Γ, without any longitudinal shift, was typically 1% from the measured one and at worst 35% (17 crystals), and the entropy, which lacks the spins' part, up to 22% too low (4)."}, "notes": ["The force constants are from frozen waves at 4 distinct wavevectors, on a superlattice that is at least 18 Å across.", "Its magnetic state has less symmetry than its space group, as has any distortion that comes with it, which can split modes, and where it makes two kinds of one named point, the softer is listed.", "The LO–TO splitting is from Born charges and ε∞ found by perturbation theory with PBEsol, on the crystal as relaxed in PBEsol, so the longitudinal modes and the highest frequency are less sure than the rest.", "The optical frequencies at Γ are without the shift of the longitudinal modes.", "The sums over the modes are given whether or not the crystal survives to each temperature, and leave out anharmonicity, thermal expansion and the spins' part.", "The forces are those of its calculated ferrimagnetic order at 0 K.", "An instability between the calculated wavevectors could be missed, as could a weak one to a uniform strain.", "The Debye temperature is that of a Debye spectrum with the same mean frequency, and can lie far from the usual one, which rests on the sound waves.", "The dispersion's lines are in the reciprocal axes of the conventional cell, and run from Γ up to the wave that doubles the primitive cell. A point with * is interpolated, which is least sure for the lowest branches, and can make a real mode imaginary. At ζ = 0 the longitudinal modes have their shift for that direction. The moments make some equivalent directions unlike. Each line is only one of those, and its indices don't say which. Only the lowest and the highest modes are listed, and … stands for the rest.", "The values leave out spin–orbit coupling.", "The remaining notes are on the crystal's structure and ground state.", "The gap in r²SCAN is typically 20 to 30% too narrow, by our tests.", "r²SCAN can choose the wrong magnetic order, or give one to a crystal that really has none."], "caution": "The crystal's structure or ground state is in some doubt; see the notes after the results.", "values": {"has_imaginary_modes": false, "highest_frequency_cm-1": 705, "optical_frequencies_at_gamma_cm-1": [61, 61, 61, 73, 73, 73, 74, 74, 74, 92, 92, 92, 98, 98, 98, 98, 111, 111, 114, 114, 114, 123, 123, 141, 141, 141, 142, 142, 142, 145, 145, 145, 145, 149, 149, 149, 165, 165, 165, 165, 198, 198, 198, 209, 209, 216, 216, 216, 235, 235, 235, 238, 241, 241, 241, 247, 247, 247, 252, 252, 252, 253, 253, 290, 290, 290, 290, 290, 308, 308, 308, 313, 313, 313, 330, 338, 338, 370, 371, 371, 371, 427, 427, 427, 431, 431, 431, 461, 465, 465, 465, 516, 516, 539, 539, 539, 558, 558, 558, 573, 573, 576, 576, 576, 612, 625, 625, 625, 641, 641, 641, 660, 660, 679, 679, 679, 680], "highest_longitudinal_frequency_at_gamma_cm-1": 690, "frequencies_at_zone_boundary_cm-1": {"N": [42, 45, 54, 59, 59, 63, 65, 67, 71, 74, 77, 78, 82, 85, 91, 93, 95, 97, 108, 111, 111, 114, 118, 120, 123, 128, 131, 131, 134, 135, 140, 141, 146, 148, 149, 154, 155, 164, 166, 167, 169, 172, 179, 180, 189, 195, 205, 209, 212, 213, 214, 221, 227, 228, 231, 232, 234, 241, 244, 248, 250, 252, 253, 271, 276, 277, 282, 284, 288, 293, 296, 300, 300, 310, 313, 318, 322, 334, 339, 348, 354, 365, 376, 397, 411, 412, 418, 458, 460, 464, 464, 468, 469, 486, 506, 520, 525, 536, 549, 554, 559, 560, 562, 579, 590, 608, 616, 618, 621, 622, 629, 638, 639, 639, 664, 668, 669, 674, 678, 700], "H": [49, 49, 49, 62, 62, 62, 67, 67, 67, 72, 72, 72, 86, 86, 86, 102, 102, 102, 104, 104, 104, 104, 104, 122, 139, 139, 139, 140, 140, 140, 144, 144, 146, 146, 146, 147, 158, 158, 158, 166, 166, 166, 170, 170, 180, 200, 200, 200, 212, 212, 212, 225, 225, 225, 227, 240, 240, 241, 248, 248, 248, 252, 252, 252, 266, 266, 291, 291, 291, 295, 295, 296, 296, 296, 321, 321, 321, 330, 357, 357, 357, 362, 362, 407, 407, 407, 408, 465, 465, 465, 475, 475, 475, 483, 483, 530, 530, 530, 545, 560, 560, 560, 587, 587, 587, 604, 615, 615, 618, 618, 618, 643, 643, 643, 661, 661, 673, 673, 673, 705]}, "dispersion_cm-1": {"(ζ, 0, 0)": {"ζ = 0": [0, 0, 0, 61, 61, 61, 73, 73, 73, 74, 74, 78, 92, 92, 92, 98, 98, 98, 98, 111, 111, 114, 114, 115, 123, 123, 141, 141, 141, 142, 142, 145, 145, 145, "…", 641, 641, 641, 660, 660, 679, 679, 680, 690], "ζ = 1/2*": [35, 35, 59, 59, 61, 61, 65, 65, 75, 77, 78, 78, 82, 84, 87, 87, 100, 100, 103, 110, 111, "…", 661, 666, 670, 677, 677, 701], "ζ = 1": [49, 49, 49, 62, 62, 62, 67, 67, 67, 72, 72, 72, 86, 86, 86, 102, 102, 102, 104, 104, 104, 104, 104, 122, 139, 139, 139, 140, 140, 140, 144, 144, 146, 146, 146, 147, 158, 158, 158, "…", 618, 618, 618, 643, 643, 643, 661, 661, 673, 673, 673, 705]}, "(ζ, ζ, 0)": {"ζ = 0": [0, 0, 0, 61, 61, 61, 73, 73, 73, 74, 74, 78, 92, 92, 92, 98, 98, 98, 98, 111, 111, 114, 114, 115, 123, 123, 141, 141, 141, 142, 142, 145, 145, 145, "…", 641, 641, 641, 660, 660, 679, 679, 680, 690], "ζ = 1/4*": [25, 29, 43, 60, 60, 61, 67, 67, 74, 76, 76, 79, 85, 87, 90, 90, "…", 663, 673, 678, 678, 696], "ζ = 1/2": [42, 45, 54, 59, 59, 63, 65, 67, 71, 74, 77, 78, 82, 85, 91, "…", 668, 669, 674, 678, 700]}, "(ζ, ζ, ζ)": {"ζ = 0": [0, 0, 0, 61, 61, 61, 73, 73, 73, 74, 74, 78, 92, 92, 92, 98, 98, 98, 98, 111, 111, 114, 114, 115, 123, 123, 141, 141, 141, 142, 142, 145, 145, 145, "…", 641, 641, 641, 660, 660, 679, 679, 680, 690], "ζ = 1/2*": [48, 48, 57, 57, 57, 61, 61, 61, 73, 73, 73, 75, 89, 93, 93, 93, 97, 97, 116, 116, 116, 116, 116, 116, 125, 125, 125, 126, 126, 126, 142, 142, 152, 152, 152, 152, "…", 619, 619, 619, 636, 636, 636, 668, 668, 672, 672, 672, 700], "ζ = 1": [49, 49, 49, 62, 62, 62, 67, 67, 67, 72, 72, 72, 86, 86, 86, 102, 102, 102, 104, 104, 104, 104, 104, 122, 139, 139, 139, 140, 140, 140, 144, 144, 146, 146, 146, 147, 158, 158, 158, "…", 618, 618, 618, 643, 643, 643, 661, 661, 673, 673, 673, 705]}}, "density_of_states": {"bin_width_cm-1": 40, "percent_of_modes": [1, 9, 10, 12, 7, 9, 8, 9, 4, 2, 3, 5, 2, 5, 3, 6, 5, 1]}, "mean_frequency_cm-1": 301, "mean_frequency_by_element_cm-1": {"Gd": 131, "Sb": 167, "O": 400}, "debye_temperature_of_the_mean_frequency_K": 578, "widest_gap_cm-1": 16, "branch_groups": [{"branches": 114, "range_cm-1": [0, 643], "kinetic_energy_percent": {"O": 58, "Sb": 26, "Gd": 16}}, {"branches": 5, "range_cm-1": [659, 680], "kinetic_energy_percent": {"O": 94}}, {"branches": 1, "range_cm-1": [690, 705], "kinetic_energy_percent": {"O": 93}}], "zero_point_energy_meV_per_atom": 56.0, "vibrational_free_energy_meV_per_atom": {"50 K": 56, "100 K": 53, "200 K": 40, "298 K": 19, "600 K": -83, "1000 K": -276}, "vibrational_entropy_J_per_K_mol_atoms": {"50 K": 2.4, "100 K": 7.4, "200 K": 16.8, "298 K": 24.3, "600 K": 39.8, "1000 K": 52.1}, "isochoric_heat_capacity_J_per_K_mol_atoms": {"50 K": 4.6, "100 K": 10.2, "200 K": 17.0, "298 K": 20.3, "600 K": 23.5, "1000 K": 24.4}, "isochoric_specific_heat_at_298_K_J_per_g_K": 0.319, "mean_on_site_force_constant_N_per_m": {"Gd": 216, "Sb": 309, "O": 179}, "rms_displacement_along_one_axis_at_298_K_Å": {"Gd": 0.08, "Sb": 0.078, "O": 0.095}, "rms_displacement_along_one_axis_at_0_K_Å": {"Gd": 0.033, "Sb": 0.034, "O": 0.059}}, "structure": {"cell": {"a": 10.886}, "sites": [["Gd", "12d", 0.25, 0.5, 0], ["Sb", "8c", 0.244, 0.244, 0.244], ["Sb", "12e", 0.2817, 0, 0], ["O", "24g", 0.0991, 0.0991, 0.3947], ["O", "24g", 0.1389, 0.1389, 0.6628]], "relaxed_in": "r²SCAN", "starting_structure": "a measured one from the Crystallography Open Database"}, "ground_state": {"method": "r²SCAN", "program": "dft", "energy_above_hull_meV_per_atom": 0, "magnetic_order": "ferrimagnetic", "kind_of_order_is_decided_in_this_method": false}, "notes_on_the_results": {"notes": ["The zone's boundary is listed only where a wave doubles the cell. The softest mode there has 49% of its kinetic energy on Sb, 39% on Gd and 12% on O, and moves the atoms mostly across the wavevector.", "The remaining notes are on the crystal's structure and ground state.", "The magnetic order is undecided, since the lowest states are too close to rank with confidence."]}, "run_times": {"this_property": ["r²SCAN single point, 148 runs (spin-polarised): from 39 s (40 atoms, 32 k-points) to 3.3 min (80 atoms, 16 k-points) on 16 vCPUs (AMD EPYC), summing to 5.6 h.", "PBEsol single point (40 atoms, 3×3×3 k-mesh, spin-polarised): 47 s on 4 vCPUs (AMD EPYC).", "PBEsol single point (40 atoms, 4×4×4 k-mesh, spin-polarised): 30 s on 16 vCPUs (AMD EPYC).", "PBEsol relaxation (40 atoms, 3×3×3 k-mesh, spin-polarised, 6 steps): 31 s on 16 vCPUs (AMD EPYC).", "PBEsol single point with band energies, 2 runs (40 atoms, 4×4×4 k-mesh, spin-polarised): 55 s (bands at 25 k-points) and 80 s (bands at 31 k-points) on 16 vCPUs (AMD EPYC).", "PBEsol DFPT permittivity and Born charges with their ground state (40 atoms, 3×3×3 k-mesh, further k-points of its own for the field's response, spin-polarised): 1.8 min on 16 vCPUs (AMD EPYC).", "phonopy, phonon spectrum and thermal properties from given force constants (40 atoms): 6 s on 4 vCPUs (AMD EPYC).", "phonopy, phonon density of states from given force constants (40 atoms): 4 s on 4 vCPUs (AMD EPYC).", "phonopy, phonon dispersion from given force constants (40 atoms): 2 s on 4 vCPUs (AMD EPYC).", "Together these used 91 vCPU-hours."]}}